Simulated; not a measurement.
{"formula": "NaTl2RhF6", "space_group": "Fm-3m", "property": "elastic stiffness", "method": {"name": "r²SCAN, from the stresses under strains of about 1% with the atoms relaxed, at 0 K", "program": "dft", "known_error": "In our tests of r²SCAN on semiconductors and insulators without moments, the bulk modulus was typically 6% from the measured one (167 crystals), and the shear modulus 4%, mostly too high (57)."}, "notes": ["The constants are the independent ones, in Voigt's notation.", "The first three moduli are a polycrystal's, as Hill's means of Reuss's and Voigt's bounds, and they give the sound speeds and the Debye temperature. The hydrostatic bulk modulus is a single crystal's, in the limit of zero pressure. The minimum conductivity is Cahill's estimate of what vibrations alone would carry in the same solid fully disordered, at high temperature, and isn't the crystal's.", "An elastically stable crystal can still have unstable vibrations.", "The values leave out spin–orbit coupling.", "The remaining notes are on the crystal's structure and ground state.", "In our tests on compounds of Rh, Ir, Pd, Pt or Au with oxygen or a halogen, the gap in r²SCAN was typically 30 to 50% narrower than HSE06's, which may itself be too wide.", "With spin–orbit coupling a gap in r²SCAN is usually too narrow, so it needn't be nearer the real one than the gap without."], "structure": {"cell": {"a": 8.484}, "sites": [["Na", "4a", 0, 0, 0], ["Tl", "8c", 0.25, 0.25, 0.25], ["Rh", "4b", 0.5, 0.5, 0.5], ["F", "24e", 0.2657, 0, 0]], "relaxed_in": "r²SCAN", "starting_structure": "a measured one from the Crystallography Open Database"}, "values": {"bulk_modulus_GPa": 52.3, "shear_modulus_GPa": 22.9, "young_modulus_GPa": 59.9, "poisson_ratio": 0.31, "elastically_stable": true, "elastic_constants_GPa": {"C11": 95.1, "C12": 30.9, "C44": 18.2}, "density_g_per_cm3": 7.06, "hydrostatic_bulk_modulus_GPa": 52.3, "bulk_modulus_bounds_GPa": [52.3, 52.3], "shear_modulus_bounds_GPa": [22.0, 23.8], "universal_anisotropy_index": 0.4, "bulk_over_shear_modulus": 2.29, "young_moduli_along_x_y_z_GPa": [79.9, 79.9, 79.9], "linear_compressibilities_along_x_y_z_per_TPa": [6.37, 6.37, 6.37], "longitudinal_sound_speed_km_per_s": 3.43, "transverse_sound_speed_km_per_s": 1.8, "mean_sound_speed_km_per_s": 2.01, "debye_temperature_K": 242, "minimum_lattice_thermal_conductivity_W_per_m_K": 0.64}, "measured": ["Measured: density 7 g/cm³ (elpasolite, powder)."], "ground_state": {"method": "r²SCAN", "program": "dft", "energy_above_hull_meV_per_atom": 0, "magnetic_order": "none"}, "run_times": {"this_property": ["r²SCAN relaxation in a fixed cell for the elastic constants, 3 runs (10 atoms, 5×5×5 k-mesh): from 7 s (1 step) to 16 s (4 steps) on 4 vCPUs (AMD EPYC), summing to 38 s."]}}